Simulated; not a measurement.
{"formula": "Rb3VO(CO3)(O2)2", "space_group": "Cm", "property": "surface energy and band edges", "of": {"face": "(0 0 1)", "terminations": ["half a plane of Rb, with O at 0.75 Å beneath it as cut", "half a plane of Rb, with O at 0.16 Å beneath it as cut"]}, "method": {"name": "r²SCAN on a slab", "program": "dft"}, "notes": ["The cut leaves half of one plane on each side, and a face that ends in a whole plane can have very different values.", "The cut breaks 29.6 Rb–O (2.80 to 3.57 Å) bonds per nm², for the two new faces together.", "The slab's two sides differ, so its energy and stress are their means, and any pair of numbers is in the order of the terminations.", "The slab is bare and stoichiometric. A learned potential (PET-OMat) chose its cut.", "The remaining notes are on the crystal's structure and ground state.", "In a chromate or an alkali metal's vanadate, the gap in r²SCAN can be too wide, as four were by 15 to 23% in our tests."], "caution": "Some of these results are doubtful; see the notes after them.", "values": {"mean_surface_energy_J_per_m2": null, "ionisation_energy_eV": null, "electron_affinity_eV": null}, "structure": {"cell": {"a": 9.122, "b": 9.632, "c": 5.845, "beta": 122.93}, "sites": [["Rb", "2a", 0, 0, 0], ["Rb", "4b", 0.0328, 0.282, 0.5473], ["V", "2a", 0.4025, 0, 0.9114], ["C", "2a", 0.7346, 0, 0.252], ["O", "2a", 0.2982, 0, 0.581], ["O", "2a", 0.6387, 0, 0.3513], ["O", "2a", 0.6465, 0, 0.9827], ["O", "2a", 0.8986, 0, 0.3937], ["O", "4b", 0.2925, 0.1334, -0.0013], ["O", "4b", 0.4251, 0.199, 0.9722]], "relaxed_in": "r²SCAN", "starting_structure": "a calculated one from the Open Quantum Materials Database", "slab": {"atoms": 65, "thickness_A": 24.5, "surface_cell": {"a": 6.63, "b": 6.63, "gamma": 93.1}}}, "ground_state": {"method": "r²SCAN", "program": "dft", "energy_above_hull_meV_per_atom": 51, "magnetic_order": "none"}, "notes_on_the_results": {"notes": ["Those differ slightly, which adds to the error of any difference between the runs, and can by itself fail a check.", "As cut, the slab has an electric field inside, from a polar cut or from charge that passes between its sides, and it wasn't relaxed. Another termination of this face needn't have one. Such a field tilts a slab's levels, and makes its energy depend on its thickness. So its figures are unreliable, and none is given as a value."], "on_the_method": {"known_error": "None applies, since it gives no value."}}, "run_times": {"this_property": ["The learned potential PET-OMat, first guess at the structure, which DFT may not use (13 atoms): 8 s on 4 vCPUs (AMD EPYC).", "The learned potential PET-OMat, screening and relaxations of candidate slabs, 5 runs (at most 128 atoms): from 2.7 min (1 face) to 10 min (12 faces) on 16 vCPUs (AMD EPYC), summing to 24 min.", "r²SCAN relaxation in a fixed cell, 2 runs (9 k-points, cell with vacuum, 8 steps): 30 s (39 atoms) and 47 s (65 atoms) on 16 vCPUs (AMD EPYC).", "r²SCAN single point, 9 runs: from 10 s (26 atoms, 40 k-points) to 2.4 min (130 atoms, 6 k-points, cell with vacuum) on 16 vCPUs (AMD EPYC), summing to 6.6 min.", "r²SCAN single point, 5 runs: from 13 s (13 atoms, 80 k-points) to 25 s (39 atoms, 6 k-points, cell with vacuum) on 4 vCPUs, summing to 84 s.", "r²SCAN single point with band energies (65 atoms, 12 k-points, bands at 29 k-points, cell with vacuum): 63 s on 16 vCPUs (AMD EPYC).", "r²SCAN single point with band energies, 2 runs (13 atoms, bands at 1 k-point): 9 s (36 k-points) and 11 s (45 k-points) on 4 vCPUs (Intel Xeon).", "HSE06 single point with band energies (13 atoms, 45 k-points, bands at 3 k-points): 20 s on 16 vCPUs (AMD EPYC).", "HSE06 single point (39 atoms, 6 k-points, cell with vacuum): 50 s on 16 vCPUs (AMD EPYC).", "r²SCAN single point, 2 runs (65 atoms, cell with vacuum): 3.7 min (12 k-points) and 16 min (72 k-points) on 16 vCPUs.", "Together these used 14 vCPU-hours.", "These runs were for 6 cuts of its faces together."]}}